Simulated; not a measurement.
{"material": "amorphous Y₀.₇Ti₀.₃O₁.₆₅ on GaN", "family": "amorphous insulators on GaN and silicon carbide", "design": {"channel": "GaN", "host": "Y", "guest": "Ti", "share": 0.3, "nitrogen": 0}, "what": "one cell of amorphous Y₀.₇Ti₀.₃O₁.₆₅", "formula": "Ti11Y26O61", "method": "Quenched from the melt with the learned potential PET-MAD, which also gave the vibrations, and relaxed with its cell in r²SCAN (our DFT code). The gap with vibrations is from one snapshot, so its difference from the gap at rest is noisy. A gap is at Γ. It passes over one filled level for every 20 anions, and up to as many empty ones that are spread over fewer than ten atoms. The optical permittivity is from r²SCAN in VASP.", "check_against_measurements": {"summary": "Barriers for holes were compared with 18 photoemission values from three groups, mostly of simple oxides on GaN. A change of insulator within one group's values was 0.63 eV off, against 1.03 eV for predicting no change, but among the metal oxides alone it was hardly better than predicting no change. Barriers for electrons failed the same check (1.6 eV off, no better than no change), and oxynitrides, the interface's own dipole and the other properties are unchecked.", "properties": {"barrier for holes": {"bar": "missed, with an error in a change of 0.63 eV, where 0.5 was allowed and predicting no change gives 1.03", "least_change_taken_as_resolved": "0.65 eV"}}, "failed": {"barrier for electrons": "an error in a change of 1.63 eV, against a bar of 0.50 and 1.60 for predicting no change"}}, "known_limit": "Against 12 measured cases on GaN and SiC, ten of this method's conduction edges were within about 0.8 eV, as often high as low. MgO's was about 3 eV too low, and that of an oxide of Al and Ti 1.5 eV too high. So a change in the barrier for electrons between insulators was no better than predicting none.", "caveats": ["By our own rule, a cell is partly crystallised if its cations' strongest Bragg peak is over half a perfect crystal's. Glassy ones have 0.15 to 0.4 of it, and some lie between.", "The hybrid's gaps of these glasses can miss those of real films by about 2 eV either way. Silica's is 9.9 eV against a measured 8.9 (Afanas'ev and Stesmans, 2000), and MgO's barriers on GaN are 2.3 eV for holes and 0.1 for electrons, against a measured 1.2 and 2.8 (Supardan and colleagues, 2019)."], "quench_ps": 14.1, "partly_crystallised": false, "density_g_cm3": 4.588, "optical_permittivity_zz": 3.994, "gap_ev": {"r2scan": 4.061, "hse06": 5.265, "dielectric_dependent_pbe0": 6.037, "dielectric_dependent_pbe0_with_vibrations": 5.397}, "cations": {"Ti": {"anions_around": 5.0, "median_bond_angstrom": 1.879}, "Y": {"anions_around": 6.885, "median_bond_angstrom": 2.305}}, "largest_force_left_ev_angstrom": 0.039, "structure_from_learned_potential": {"lattice_angstrom": [[11.192, 0.0, 0.0], [0.0, 11.192, 0.0], [0.0, 0.0, 11.192]], "sites_fractional": [["O", 0.698, 0.1599, 0.3882], ["Ti", 0.9801, 0.2044, 0.5927], ["Ti", 0.5368, 0.787, 0.1263], ["O", 0.5613, 0.9939, 0.6953], ["Y", 0.7509, 0.3525, 0.7235], ["Y", 0.0513, 0.1073, 0.0686], ["O", 0.5429, 0.689, 0.7926], ["O", 0.0315, 0.0424, 0.595], ["Y", 0.5365, 0.573, 0.6073], ["O", 0.6402, 0.4232, 0.0521], ["O", 0.3067, 0.8277, 0.7007], ["O", 0.885, 0.8991, 0.4368], ["O", 0.3116, 0.0855, 0.6712], ["O", 0.8703, 0.7008, 0.62], ["Y", 0.6109, 0.334, 0.4443], ["Y", 0.6378, 0.5618, 0.9184], ["O", 0.6809, 0.1398, 0.1333], ["O", 0.7865, 0.7802, 0.8797], ["O", 0.9399, 0.0398, 0.2326], ["Ti", 0.9284, 0.8499, 0.588], ["O", 0.2025, 0.0392, 0.1865], ["Y", 0.658, 0.8303, 0.7344], ["O", 0.2054, 0.4395, 0.5566], ["O", 0.8919, 0.2517, 0.0819], ["O", 0.3512, 0.5843, 0.6939], ["O", 0.3738, 0.301, 0.7317], ["O", 0.4313, 0.687, 0.1931], ["O", 0.88, 0.6509, 0.2931], ["O", 0.1718, 0.0348, 0.9126], ["Y", 0.2058, 0.6603, 0.5614], ["O", 0.6342, 0.741, 0.5618], ["Y", 0.4078, 0.9557, 0.5562], ["O", 0.3753, 0.5355, 0.9378], ["Y", 0.0595, 0.0142, 0.396], ["O", 0.2001, 0.2014, 0.3858], ["O", 0.5464, 0.4477, 0.7752], ["O", 0.7914, 0.4028, 0.3432], ["Y", 0.1613, 0.9557, 0.7197], ["Ti", 0.896, 0.8949, 0.9004], ["O", 0.8426, 0.1834, 0.6675], ["Y", 0.1921, 0.4601, 0.0285], ["Y", 0.3647, 0.729, 0.8614], ["Ti", 0.3043, 0.1087, 0.3142], ["O", 0.4197, 0.767, 0.4494], ["Y", 0.7106, 0.0674, 0.5656], ["Y", 0.2297, 0.2152, 0.8457], ["O", 0.0064, 0.8463, 0.795], ["Y", 0.4812, 0.3142, 0.1003], ["O", 0.6956, 0.4654, 0.5714], ["O", 0.8145, 0.9356, 0.6788], ["Y", 0.8543, 0.5412, 0.4812], ["Y", 0.938, 0.6428, 0.8026], ["O", 0.8043, 0.5091, 0.8353], ["O", 0.475, 0.8512, 0.982], ["O", 0.2382, 0.8059, 0.057], ["O", 0.5478, 0.3941, 0.2672], ["Y", 0.5739, 0.0482, 0.2823], ["Ti", 0.0951, 0.7354, 0.0639], ["O", 0.9583, 0.8379, 0.0472], ["Y", 0.3456, 0.0095, 0.0467], ["O", 0.6523, 0.6765, 0.0832], ["O", 0.0727, 0.8048, 0.2646], ["Y", 0.2874, 0.814, 0.2735], ["O", 0.3291, 0.4224, 0.1592], ["Ti", 0.5787, 0.7765, 0.4128], ["O", 0.8708, 0.0512, 0.9508], ["Y", 0.8444, 0.22, 0.2776], ["Ti", 0.7709, 0.1776, 0.005], ["O", 0.0867, 0.5883, 0.6987], ["Ti", 0.1044, 0.4273, 0.6749], ["Y", 0.3095, 0.2674, 0.5463], ["Y", 0.8615, 0.8486, 0.2424], ["O", 0.1223, 0.2486, 0.6762], ["O", 0.9599, 0.1922, 0.4323], ["O", 0.2008, 0.4177, 0.8262], ["O", 0.406, 0.1725, 0.9451], ["Ti", 0.0571, 0.6441, 0.3097], ["O", 0.0946, 0.6409, 0.9373], ["O", 0.0927, 0.8263, 0.5608], ["Y", 0.5142, 0.1674, 0.7764], ["O", 0.439, 0.9209, 0.2052], ["O", 0.0394, 0.5834, 0.4563], ["O", 0.9435, 0.3933, 0.621], ["O", 0.0964, 0.5879, 0.1574], ["Ti", 0.3757, 0.4589, 0.792], ["O", 0.2627, 0.9649, 0.4048], ["O", 0.429, 0.137, 0.4312], ["O", 0.4194, 0.1504, 0.193], ["O", 0.6009, 0.6156, 0.3646], ["Y", 0.3996, 0.5235, 0.3106], ["O", 0.6829, 0.225, 0.8757], ["O", 0.6133, 0.2317, 0.6197], ["Y", 0.6963, 0.5222, 0.2139], ["O", 0.6568, 0.8498, 0.2511], ["O", 0.584, 0.9455, 0.4544], ["O", 0.2324, 0.6429, 0.3564], ["O", 0.1449, 0.2697, 0.0165], ["O", 0.441, 0.4308, 0.4902]]}, "structure_after_r2scan": {"lattice_angstrom": [[11.189, -0.115, -0.134], [-0.115, 11.174, -0.001], [-0.134, -0.001, 11.045]], "sites_fractional": [["O", 0.7003, 0.161, 0.3935], ["Ti", 0.9805, 0.2003, 0.5947], ["Ti", 0.5426, 0.7909, 0.1277], ["O", 0.5571, 0.0044, 0.7009], ["Y", 0.7605, 0.3501, 0.7259], ["Y", 0.0513, 0.0969, 0.0652], ["O", 0.5361, 0.6801, 0.8067], ["O", 0.0261, 0.0366, 0.6014], ["Y", 0.542, 0.5731, 0.6129], ["O", 0.6336, 0.4313, 0.0569], ["O", 0.309, 0.824, 0.703], ["O", 0.8772, 0.9003, 0.4401], ["O", 0.3095, 0.0855, 0.6687], ["O", 0.8738, 0.6985, 0.6136], ["Y", 0.61, 0.3333, 0.4449], ["Y", 0.652, 0.5638, 0.9207], ["O", 0.6905, 0.1284, 0.1369], ["O", 0.7866, 0.7673, 0.8767], ["O", 0.9435, 0.036, 0.2314], ["Ti", 0.9288, 0.8495, 0.5903], ["O", 0.2081, 0.0319, 0.1797], ["Y", 0.6304, 0.8398, 0.7694], ["O", 0.2068, 0.4432, 0.5471], ["O", 0.8956, 0.2466, 0.0807], ["O", 0.3515, 0.5834, 0.6962], ["O", 0.3696, 0.3033, 0.7282], ["O", 0.4404, 0.6855, 0.1942], ["O", 0.8758, 0.6527, 0.2894], ["O", 0.1744, 0.0314, 0.9082], ["Y", 0.2091, 0.6626, 0.556], ["O", 0.6203, 0.7586, 0.5869], ["Y", 0.4076, 0.9576, 0.5575], ["O", 0.37, 0.5242, 0.9459], ["Y", 0.0601, 0.0077, 0.3986], ["O", 0.1968, 0.1958, 0.3788], ["O", 0.548, 0.4435, 0.7813], ["O", 0.7874, 0.4014, 0.3414], ["Y", 0.1662, 0.9518, 0.719], ["Ti", 0.8858, 0.8962, 0.8679], ["O", 0.8471, 0.1788, 0.6769], ["Y", 0.1823, 0.4571, 0.0274], ["Y", 0.3545, 0.7198, 0.8718], ["Ti", 0.3046, 0.1084, 0.31], ["O", 0.4188, 0.7641, 0.4483], ["Y", 0.7098, 0.0652, 0.5744], ["Y", 0.2275, 0.2149, 0.8423], ["O", 0.0082, 0.8403, 0.7826], ["Y", 0.4685, 0.3275, 0.0991], ["O", 0.6989, 0.4661, 0.5765], ["O", 0.8095, 0.93, 0.7057], ["Y", 0.8539, 0.5416, 0.4785], ["Y", 0.9448, 0.6401, 0.7989], ["O", 0.816, 0.504, 0.8419], ["O", 0.4846, 0.8548, 0.9732], ["O", 0.2451, 0.806, 0.0547], ["O", 0.54, 0.4041, 0.27], ["Y", 0.5745, 0.0511, 0.2826], ["Ti", 0.095, 0.7398, 0.0562], ["O", 0.9645, 0.8372, 0.0322], ["Y", 0.3492, 0.0116, 0.0406], ["O", 0.6615, 0.686, 0.0863], ["O", 0.0716, 0.807, 0.2606], ["Y", 0.289, 0.816, 0.2679], ["O", 0.3154, 0.424, 0.1674], ["Ti", 0.58, 0.7806, 0.4262], ["O", 0.8691, 0.0429, 0.9484], ["Y", 0.8446, 0.2186, 0.2778], ["Ti", 0.7747, 0.168, 0.0048], ["O", 0.0905, 0.5895, 0.691], ["Ti", 0.1071, 0.4287, 0.6672], ["Y", 0.3064, 0.2701, 0.5404], ["Y", 0.8591, 0.8476, 0.232], ["O", 0.1281, 0.2492, 0.6643], ["O", 0.9605, 0.1868, 0.4337], ["O", 0.1963, 0.416, 0.8226], ["O", 0.4038, 0.1805, 0.9434], ["Ti", 0.0527, 0.6453, 0.3029], ["O", 0.1102, 0.6445, 0.9273], ["O", 0.0897, 0.8277, 0.5503], ["Y", 0.5145, 0.1803, 0.7774], ["O", 0.4414, 0.9213, 0.1994], ["O", 0.0395, 0.5797, 0.4492], ["O", 0.9447, 0.3904, 0.6199], ["O", 0.0818, 0.5888, 0.147], ["Ti", 0.3778, 0.4578, 0.7938], ["O", 0.2653, 0.9637, 0.4029], ["O", 0.4293, 0.1431, 0.4307], ["O", 0.4212, 0.1541, 0.19], ["O", 0.6158, 0.6223, 0.3863], ["Y", 0.3924, 0.5264, 0.3162], ["O", 0.6862, 0.2272, 0.8791], ["O", 0.6195, 0.2328, 0.6212], ["Y", 0.6913, 0.5297, 0.22], ["O", 0.6571, 0.8555, 0.2551], ["O", 0.5806, 0.9505, 0.4569], ["O", 0.2295, 0.6452, 0.3488], ["O", 0.1424, 0.2636, 0.013], ["O", 0.4429, 0.4322, 0.4941]]}, "run_times": ["r²SCAN and HSE06 on the channel's crystal in our DFT code (4 atoms): 11 s on 16 vCPUs (Intel Xeon).", "melt, quench and vibrations of the glass with PET-MAD, 6 runs (98 atoms): 1,587 to 1,662 s each on 4 vCPUs (AMD EPYC).", "r²SCAN relaxation of the glass in our DFT code, 6 runs (98 atoms): 84 to 285 s each on 16 vCPUs (AMD EPYC).", "levels of the glass in our DFT code, once with HSE06 and twice with dielectric-dependent PBE0, 6 runs (98 atoms): 215 to 351 s each on 16 vCPUs (AMD EPYC).", "melt and quench of the insulator on the channel with PET-MAD, 10 runs (283 atoms): 830 to 1,742 s each on 16 vCPUs (AMD EPYC, Intel Xeon).", "r²SCAN relaxation of the stack in our DFT code, 10 runs (373 atoms): 442 to 1,007 s each on 16 vCPUs (AMD EPYC, Intel Xeon)."]}